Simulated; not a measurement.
{"formula": "TbCoO3", "space_group": "Pnma", "property": "infrared spectrum", "method": {"name": "r²SCAN+U (U = 2.3 eV on Co), from the harmonic vibrations at Γ and the Born charges", "program": "our DFT code", "known_error": "In our tests of r²SCAN on 200 measured infrared and Raman lines of 41 crystals, half of the frequencies were within 1.6% and nine in ten within 7%, soft ones worst, but no intensity was compared with a measurement; none of those tests used our PAW files with 4f in the core."}, "notes": ["By symmetry, the optical modes are 7Ag + 5B1g + 7B2g + 5B3g, seen in Raman spectra alone; 9B1u + 7B2u + 9B3u, seen in infrared spectra alone; and 8Au, seen in neither.", "Only a few kinds of bond are examined in naming a mode's motion, so it may also stretch others.", "The lines are at their harmonic, transverse frequencies. Stability away from Γ wasn't calculated. Intensities are areas, averaged over directions and for a mole of the formula as it's written. A relative one has the largest as 100, and is null where symmetry forbids the line. Brackets give the direction of the field that is absorbed. Only the main shares of the kinetic energy are given.", "The remaining notes are on the crystal's structure and ground state.", "Tb is calculated as trivalent, with its 4f electrons held in the core, so their moment and levels are left out. Its PAW file is pslibrary's, regenerated with an added f projector that was set by agreement with VASP.", "Tb's filled 4f level can really lie above the anions' bands, and narrow the gap greatly.", "In a compound of low-spin Fe, Co or Ni without moments, the gap in r²SCAN+U can be too wide as well as too narrow."], "caution": "Some of these results are doubtful; see the notes after them.", "structure": {"cell": {"a": 5.398, "b": 7.393, "c": 5.161}, "sites": [["Tb", "4c", 0.0655, 0.25, 0.4832], ["Co", "4a", 0, 0, 0], ["O", "4c", 0.4773, 0.25, 0.5923], ["O", "8d", 0.202, 0.5472, 0.6979]], "relaxed_in": "r²SCAN+U (U = 2.3 eV on Co)", "starting_structure": "a measured one from the Crystallography Open Database"}, "values": {"infrared_active_lines": 25, "strongest_line_cm-1": 529, "its_intensity_km_per_mol": 695, "total_intensity_km_per_mol": 3842, "highest_polar_longitudinal_frequency_cm-1": 691, "lines": [{"frequency_cm-1": 101, "symmetry": "Au", "relative_intensity": null, "raman_active": false, "kinetic_energy": "Tb 89%"}, {"frequency_cm-1": 110, "symmetry": "Ag", "relative_intensity": null, "raman_active": true, "kinetic_energy": "Tb 95%"}, {"frequency_cm-1": 111, "symmetry": "B2g", "relative_intensity": null, "raman_active": true, "kinetic_energy": "Tb 97%"}, {"frequency_cm-1": 133, "symmetry": "B3u (∥ a)", "relative_intensity": 2, "raman_active": false, "kinetic_energy": "Tb 86%"}, {"frequency_cm-1": 144, "symmetry": "B1u (∥ c)", "relative_intensity": 0, "raman_active": false, "kinetic_energy": "Tb 86%"}, {"frequency_cm-1": 149, "symmetry": "B3g", "relative_intensity": null, "raman_active": true, "kinetic_energy": "Tb 99%"}, {"frequency_cm-1": 151, "symmetry": "Ag", "relative_intensity": null, "raman_active": true, "kinetic_energy": "Tb 95%"}, {"frequency_cm-1": 171, "symmetry": "B2g", "relative_intensity": null, "raman_active": true, "kinetic_energy": "Tb 99%"}, {"frequency_cm-1": 175, "symmetry": "B1g", "relative_intensity": null, "raman_active": true, "kinetic_energy": "Tb 91%"}, {"frequency_cm-1": 190, "symmetry": "B1u (∥ c)", "relative_intensity": 27, "raman_active": false, "kinetic_energy": "Tb 38%, Co 38%, O 24%"}, {"frequency_cm-1": 195, "symmetry": "B2u (∥ b)", "relative_intensity": 26, "raman_active": false, "kinetic_energy": "Tb 39%, Co 36%, O 25%"}, {"frequency_cm-1": 200, "symmetry": "Au", "relative_intensity": null, "raman_active": false, "kinetic_energy": "Co 57%, O 34%"}, {"frequency_cm-1": 210, "symmetry": "B3u (∥ a)", "relative_intensity": 14, "raman_active": false, "kinetic_energy": "Co 47%, Tb 39%"}, {"frequency_cm-1": 217, "symmetry": "B2u (∥ b)", "relative_intensity": 0, "raman_active": false, "kinetic_energy": "Co 67%, O 33%"}, {"frequency_cm-1": 260, "symmetry": "Au", "relative_intensity": null, "raman_active": false, "kinetic_energy": "Co 81%, O 19%"}, {"frequency_cm-1": 274, "symmetry": "B1g", "relative_intensity": null, "raman_active": true, "kinetic_energy": "O 97%"}, {"frequency_cm-1": 285, "symmetry": "Ag", "relative_intensity": null, "raman_active": true, "kinetic_energy": "O 95%"}, {"frequency_cm-1": 290, "symmetry": "B3u (∥ a)", "relative_intensity": 1, "raman_active": false, "kinetic_energy": "Co 73%, O 26%"}, {"frequency_cm-1": 317, "symmetry": "B1u (∥ c)", "relative_intensity": 16, "raman_active": false, "kinetic_energy": "Co 78%"}, {"frequency_cm-1": 317, "symmetry": "B2g", "relative_intensity": null, "raman_active": true, "kinetic_energy": "O 99%"}, {"frequency_cm-1": 318, "symmetry": "Au", "relative_intensity": null, "raman_active": false, "kinetic_energy": "O 85%"}, {"frequency_cm-1": 324, "symmetry": "B3u (∥ a)", "relative_intensity": 4, "raman_active": false, "kinetic_energy": "Co 58%, O 31%"}, {"frequency_cm-1": 338, "symmetry": "B1u (∥ c)", "relative_intensity": 10, "raman_active": false, "kinetic_energy": "O 88%"}, {"frequency_cm-1": 342, "symmetry": "B3g", "relative_intensity": null, "raman_active": true, "kinetic_energy": "O 99%"}, {"frequency_cm-1": 348, "symmetry": "Ag", "relative_intensity": null, "raman_active": true, "kinetic_energy": "O 99%"}, {"frequency_cm-1": 350, "symmetry": "B2u (∥ b)", "relative_intensity": 30, "raman_active": false, "kinetic_energy": "Co 73%, O 27%"}, {"frequency_cm-1": 356, "symmetry": "B2u (∥ b)", "relative_intensity": 7, "raman_active": false, "kinetic_energy": "Co 55%, O 45%"}, {"frequency_cm-1": 362, "symmetry": "Au", "relative_intensity": null, "raman_active": false, "kinetic_energy": "Co 93%"}, {"frequency_cm-1": 371, "symmetry": "B1u (∥ c)", "relative_intensity": 5, "raman_active": false, "kinetic_energy": "Co 75%, O 20%"}, {"frequency_cm-1": 375, "symmetry": "B3u (∥ a)", "relative_intensity": 2, "raman_active": false, "kinetic_energy": "O 82%, Co 16%"}, {"frequency_cm-1": 417, "symmetry": "B2g", "relative_intensity": null, "raman_active": true, "kinetic_energy": "O 98%"}, {"frequency_cm-1": 419, "symmetry": "Ag", "relative_intensity": null, "raman_active": true, "kinetic_energy": "O 97%"}, {"frequency_cm-1": 422, "symmetry": "B3u (∥ a)", "relative_intensity": 84, "raman_active": false, "kinetic_energy": "O 70%, Co 29%"}, {"frequency_cm-1": 433, "symmetry": "B1g", "relative_intensity": null, "raman_active": true, "kinetic_energy": "O 95%"}, {"frequency_cm-1": 448, "symmetry": "B1u (∥ c)", "relative_intensity": 0, "raman_active": false, "kinetic_energy": "O 70%, Co 30%"}, {"frequency_cm-1": 501, "symmetry": "Au", "relative_intensity": null, "raman_active": false, "kinetic_energy": "O 80%, Co 19%"}, {"frequency_cm-1": 507, "symmetry": "B2g", "relative_intensity": null, "raman_active": true, "kinetic_energy": "O 99%"}, {"frequency_cm-1": 516, "symmetry": "B3g", "relative_intensity": null, "raman_active": true, "kinetic_energy": "O 100%"}, {"frequency_cm-1": 518, "symmetry": "Ag", "relative_intensity": null, "raman_active": true, "kinetic_energy": "O 100%"}, {"frequency_cm-1": 520, "symmetry": "B3u (∥ a)", "relative_intensity": 38, "raman_active": false, "kinetic_energy": "O 86%", "motion": "stretches Co–O"}, {"frequency_cm-1": 529, "symmetry": "B2u (∥ b)", "relative_intensity": 24, "raman_active": false, "kinetic_energy": "O 86%"}, {"frequency_cm-1": 529, "symmetry": "B1u (∥ c)", "relative_intensity": 100, "raman_active": false, "kinetic_energy": "O 67%, Co 32%", "motion": "stretches Co–O"}, {"frequency_cm-1": 534, "symmetry": "B1u (∥ c)", "relative_intensity": 0, "raman_active": false, "kinetic_energy": "O 98%"}, {"frequency_cm-1": 537, "symmetry": "B2u (∥ b)", "relative_intensity": 1, "raman_active": false, "kinetic_energy": "O 82%, Co 18%", "motion": "stretches Co–O"}, {"frequency_cm-1": 548, "symmetry": "Au", "relative_intensity": null, "raman_active": false, "kinetic_energy": "O 88%", "motion": "stretches Co–O"}, {"frequency_cm-1": 555, "symmetry": "B3u (∥ a)", "relative_intensity": 32, "raman_active": false, "kinetic_energy": "O 87%", "motion": "stretches Co–O"}, {"frequency_cm-1": 560, "symmetry": "B2g", "relative_intensity": null, "raman_active": true, "kinetic_energy": "O 100%"}, {"frequency_cm-1": 575, "symmetry": "B1u (∥ c)", "relative_intensity": 20, "raman_active": false, "kinetic_energy": "O 98%", "motion": "stretches Co–O"}, {"frequency_cm-1": 579, "symmetry": "B1g", "relative_intensity": null, "raman_active": true, "kinetic_energy": "O 100%", "motion": "stretches Co–O"}, {"frequency_cm-1": 584, "symmetry": "Ag", "relative_intensity": null, "raman_active": true, "kinetic_energy": "O 100%", "motion": "stretches Co–O"}, {"frequency_cm-1": 584, "symmetry": "B2u (∥ b)", "relative_intensity": 88, "raman_active": false, "kinetic_energy": "O 85%, Co 15%", "motion": "stretches Co–O"}, {"frequency_cm-1": 585, "symmetry": "Au", "relative_intensity": null, "raman_active": false, "kinetic_energy": "O 82%, Co 18%", "motion": "stretches Co–O"}, {"frequency_cm-1": 590, "symmetry": "B3u (∥ a)", "relative_intensity": 21, "raman_active": false, "kinetic_energy": "O 80%, Co 19%"}, {"frequency_cm-1": 595, "symmetry": "B3g", "relative_intensity": null, "raman_active": true, "kinetic_energy": "O 100%", "motion": "stretches Co–O"}, {"frequency_cm-1": 659, "symmetry": "B2g", "relative_intensity": null, "raman_active": true, "kinetic_energy": "O 100%", "motion": "stretches Co–O"}, {"frequency_cm-1": 671, "symmetry": "B1g", "relative_intensity": null, "raman_active": true, "kinetic_energy": "O 99%", "motion": "stretches Co–O"}, {"frequency_cm-1": 686, "symmetry": "B3g", "relative_intensity": null, "raman_active": true, "kinetic_energy": "O 100%", "motion": "stretches Co–O"}]}, "ground_state": {"method": "r²SCAN+U", "program": "our DFT code", "energy_above_hull_meV_per_atom": 0, "magnetic_order_without_4f_moments": "none"}, "notes_on_the_results": {"notes": ["The second strongest line, at 584 cm⁻¹, is 88% as strong as the strongest, so a small error could make them change places.", "The Born charges, as means over directions and each element's atoms, are 3.96 for Tb, 2.84 for Co and −2.27 for O. A line's dipole needn't follow from the mean Born charges, since their principal values run from −3.31 to −1.44 for O.", "The remaining notes are on the crystal's structure and ground state.", "Learned potentials relaxed some other structures of this formula and put them higher, and DFT didn't calculate them, so one may still be lower."]}, "run_times": {"this_property": ["Our DFT code, r²SCAN+U DFPT Γ-point phonons, permittivity and Born charges with their ground state (20 atoms, 72 k-points, 288-point k-mesh for the field's response in a reduced basis): 11 min on 16 vCPUs (AMD EPYC)."]}}